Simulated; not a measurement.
{"formula": "TaCuSi", "space_group": "Pnma", "property": "electric field gradients and quadrupole couplings", "method": {"name": "r²SCAN", "program": "dft", "known_error": "In our tests on 74 crystals, 83 quadrupole couplings of various elements lay typically 10% from the measured ones, and within 25% four times in five, though small ones can be far off."}, "notes": ["The gradients are for atoms at rest. Vzz is the tensor's principal value of largest size. A coupling is the size of eQVzz/h, for the isotope's tabulated quadrupole moment Q (Stone, IAEA, INDC(NDS)-0833, 2021).", "Spin–orbit coupling is left out, which can move the gradients at and beside Ta. In our tests it moved some heavy elements' by next to nothing, and Bi's in Bi₂Se₃ by over half."], "caution": "Some of these results are doubtful; see the notes after them.", "structure": {"cell": {"a": 6.237, "b": 3.677, "c": 7.202}, "sites": [["Ta", "4c", 0.0153, 0.25, 0.1689], ["Cu", "4c", 0.1575, 0.25, 0.5726], ["Si", "4c", 0.2822, 0.25, 0.8808]], "relaxed_in": "r²SCAN", "starting_structure": "a calculated one from the Open Quantum Materials Database"}, "values": {"sites": {"Ta": {"Vzz_1e21_V_per_m2": 7.32, "asymmetry": 0.51, "isotope": "181Ta", "quadrupole_coupling_size_MHz": 561, "highest_NQR_line_MHz": 117}, "Cu": {"Vzz_1e21_V_per_m2": 1.0, "asymmetry": 0.67, "Vzz_axis": "towards a neighbouring Si", "isotope": "63Cu", "quadrupole_coupling_size_MHz": 5.3, "highest_NQR_line_MHz": 2.84}, "Si": {"Vzz_1e21_V_per_m2": 2.74, "asymmetry": 0.12}}}, "ground_state": {"method": "r²SCAN", "program": "dft", "energy_above_hull_meV_per_atom": 15, "magnetic_order": "none"}, "notes_on_the_results": {"notes": ["By Löwdin's projections, Cu's d orbitals hold 9.64 electrons, and dxy + dx²−y² − (dxz + dyz)/2 − dz² is −0.01, with z along the axis of Vzz. These counts move charge from anions to cations, so they compare only between sites with like neighbours, and to about 0.03 electron. A positive imbalance makes Vzz more positive, but uneven p orbitals, which aren't counted, often outweigh it.", "At Ta and Si, a coarser mesh of k-points may change the gradient by up to a quarter, or by 0.04 × 10²¹ V/m² where it is small."]}, "run_times": {"this_property": ["r²SCAN single point with electric field gradients (12 atoms, 1,176 k-points): 15 s on 16 vCPUs (AMD EPYC).", "r²SCAN single point with electric field gradients (12 atoms, 540 k-points): 30 s on 4 vCPUs (AMD EPYC).", "r²SCAN single point (12 atoms, 540 k-points): 40 s on 4 vCPUs (AMD EPYC).", "Together these used 8.7 vCPU-minutes."]}}